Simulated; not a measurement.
{"formula": "Pb2GeS4", "space_group": "P2_1/c", "property": "electric field gradients and quadrupole couplings", "method": {"name": "r²SCAN+rVV10", "program": "dft", "known_error": "In our tests on 74 crystals, 83 quadrupole couplings of various elements lay typically 10% from the measured ones, and within 25% four times in five, though small ones can be far off."}, "notes": ["The gradients are for atoms at rest. Vzz is the tensor's principal value of largest size. A coupling is the size of eQVzz/h, for the isotope's tabulated quadrupole moment Q (Stone, IAEA, INDC(NDS)-0833, 2021). A site's number counts its element's sites in the structure's order.", "Spin–orbit coupling is left out, which can move the gradients at and beside Pb. In our tests it moved some heavy elements' by next to nothing, and Bi's in Bi₂Se₃ by over half.", "We haven't compared a gradient at Pb1 and Pb2 with measurement, so the known error doesn't cover it.", "The remaining notes are on the crystal's structure and ground state.", "The gap in r²SCAN+rVV10 is typically 20 to 30% too narrow, by our tests.", "With spin–orbit coupling a gap in r²SCAN+rVV10 is usually too narrow, so it needn't be nearer the real one than the gap without."], "caution": "Some of these results are doubtful; see the notes after them.", "values": {"sites": {"Pb1": {"Vzz_1e21_V_per_m2": -5.66, "asymmetry": 0.95}, "Pb2": {"Vzz_1e21_V_per_m2": -12.0, "asymmetry": 0.8}, "Ge": {"Vzz_1e21_V_per_m2": -1.83, "asymmetry": 0.91, "isotope": "73Ge", "quadrupole_coupling_size_MHz": 8.69, "highest_NQR_line_MHz": 1.35}, "S1": {"Vzz_1e21_V_per_m2": 11.0, "asymmetry": 0.37, "Vzz_axis": "towards a neighbouring Ge", "isotope": "33S", "quadrupole_coupling_size_MHz": 18.4, "highest_NQR_line_MHz": 9.44}, "S2": {"Vzz_1e21_V_per_m2": 11.5, "asymmetry": 0.05, "Vzz_axis": "towards a neighbouring Ge", "isotope": "33S", "quadrupole_coupling_size_MHz": 19.3, "highest_NQR_line_MHz": 9.67}, "S3": {"Vzz_1e21_V_per_m2": 10.4, "asymmetry": 0.26, "Vzz_axis": "towards a neighbouring Ge", "isotope": "33S", "quadrupole_coupling_size_MHz": 17.5, "highest_NQR_line_MHz": 8.86}, "S4": {"Vzz_1e21_V_per_m2": 11.0, "asymmetry": 0.36, "Vzz_axis": "towards a neighbouring Ge", "isotope": "33S", "quadrupole_coupling_size_MHz": 18.4, "highest_NQR_line_MHz": 9.4}}}, "structure": {"cell": {"a": 7.966, "b": 9.04, "c": 10.878, "beta": 114.25}, "sites": [["Pb", "4e", 0.0387, 0.1768, 0.3406], ["Pb", "4e", 0.407, 0.0611, 0.1523], ["Ge", "4e", 0.286, 0.6892, 0.9941], ["S", "4e", 0.0811, 0.632, 0.4422], ["S", "4e", 0.2301, 0.5891, 0.7961], ["S", "4e", 0.2481, 0.5157, 0.1258], ["S", "4e", 0.4433, 0.2022, 0.8993]], "relaxed_in": "r²SCAN+rVV10", "starting_structure": "a measured one from the Crystallography Open Database"}, "ground_state": {"method": "r²SCAN+rVV10", "program": "dft", "energy_above_hull_meV_per_atom": 0, "magnetic_order": "none"}, "notes_on_the_results": {"notes": ["By Löwdin's projections, S1's p orbital along the axis of Vzz holds 1.33 electrons, and the two across it 1.65 each on average; S2's p orbital along the axis of Vzz holds 1.32 electrons, and the two across it 1.66 each on average; S4's p orbital along the axis of Vzz holds 1.34 electrons, and the two across it 1.64 each on average. These counts move charge from anions to cations, so they compare only between sites with like neighbours, and to about 0.03 electron. In our tests such counts followed large changes of a gradient, but not always those of about 10%.", "Where the asymmetry is near 1, Vzz's sign and axis say little.", "The remaining notes are on the crystal's structure and ground state.", "The ground state's band edges weren't searched for again with spin–orbit coupling, so its gap with that may be too wide."]}, "run_times": {"this_property": ["r²SCAN+rVV10 single point with electric field gradients (28 atoms, 48 k-points): 22 s on 16 vCPUs (AMD EPYC).", "r²SCAN+rVV10 single point (28 atoms, 48 k-points): 32 s on 16 vCPUs (AMD EPYC).", "Together these used 14 vCPU-minutes."]}}